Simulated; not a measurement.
{"formula": "Fr5PaO5", "space_group": "C2/m", "property": "relaxed structure and formation energy", "method": {"name": "r²SCAN+rVV10", "program": "our DFT code", "known_error": "On compounds of Pa to Cm in our tests, with or without rVV10, it missed over 50 measured formation enthalpies by 0.07 to 0.08 eV per atom and 147 volumes by 2.2% on average."}, "notes": ["The values with spin–orbit coupling rest on a further run, with no atom moved. All the others leave it out. With Pa to Cm we haven't tested the coupling's effect on the formation energy against measurement, and it can differ much between functionals and between programs.", "The hull is built from a list of measured and predicted phases of these elements, in the same method. Most of those were relaxed by a learned potential and then loosely by DFT, which in a few left the potential's cell as it was.", "A label such as Fr1 counts that element's sites, in the structure's order.", "Our list of phases has no other structure of this formula, so none was compared.", "Nearly all the compounds of Fr from which the hull is built are copies of like elements' compounds, so a missing competing phase is likelier than usual.", "Few compounds of Pa have been made, so a missing competing phase is likelier than usual.", "Francium and protactinium have no stable isotopes, so this crystal is radioactive.", "Where empty 5f levels set the gap, that in r²SCAN+rVV10 can be far narrower than a hybrid functional's, and we haven't tested it against measurement.", "With spin–orbit coupling a gap in r²SCAN+rVV10 is usually too narrow, so it needn't be nearer the real one than the gap without."], "values": {"formation_energy_eV_per_atom": -2.136, "energy_above_hull_meV_per_atom": 0, "band_gap_eV": 1.42, "gap_is_direct": false, "least_direct_gap_eV": 1.52, "density_g_per_cm3": 8.17, "volume_Å3_per_atom": 26.35, "magnetic_order": "none", "formation_energy_with_spin_orbit_eV_per_atom": -2.158, "band_gap_with_spin_orbit_eV": 1.31, "least_direct_gap_with_spin_orbit_eV": 1.39, "dimensions_of_bonding": 3, "is_polar": false, "nearest_neighbours_Å": {"Pa–O": 2.1, "Fr–O": 2.88}, "neighbours": {"Fr1": "4 O (2 at 2.94 and 2 at 3.14 Å) [FrO₄, flat, with angles of 58, 122 and 180°]", "Fr2": "5 O (3 at 2.88 to 2.90 and 2 at 3.69 to 3.79 Å) [2 more O at 4.26 Å]", "Fr3": "5 O at 2.90 to 3.32 Å", "Pa": "6 O (2 at 2.10, 2 at 2.12 and 2 at 2.72 Å) [PaO₆ octahedron, uneven bonds]", "O1": "2 Pa at 2.72 Å and 4 Fr (2 at 2.90 and 2 at 3.09 Å)", "O2": "1 Pa at 2.10 Å and 5 Fr (3 at 2.88 to 2.94, 1 at 3.32 and 1 at 3.79 Å)", "O3": "1 Pa at 2.12 Å and 5 Fr (4 at 2.90 to 3.14 and 1 at 3.69 Å)"}, "shortest_distances_of_other_pairs_Å": {"Fr–Fr": 3.85, "Fr–Pa": 3.98}, "lowest_mixture_of_other_formulas": [{"formula": "Fr2O", "space_group": "R-3m", "share_of_atoms": 0.545, "formation_energy_eV_per_atom": -1.147, "structure_is_by_analogy": true}, {"formula": "FrPaO3", "space_group": "Pm-3m", "share_of_atoms": 0.455, "formation_energy_eV_per_atom": -3.275, "structure_is_by_analogy": true}], "energy_above_that_mixture_meV_per_atom": -22}, "structure": {"cell": {"a": 13.644, "b": 5.449, "c": 8.295, "beta": 109.93}, "sites": [["Fr", "2a", 0, 0, 0], ["Fr", "4i", 0.3209, 0, 0.1865], ["Fr", "4i", 0.3329, 0, 0.6741], ["Pa", "2c", 0, 0, 0.5], ["O", "2d", 0, 0.5, 0.5], ["O", "4i", 0.1088, 0, 0.7497], ["O", "4i", 0.1225, 0, 0.3971]], "relaxed_in": "r²SCAN+rVV10", "before_relaxation": {"source": "a guess, made by putting other elements into another crystal's structure, with its cell estimated from like compounds, by learned potentials and a fit to DFT's volumes", "space_group": "C2/m", "cell": {"a": 14.178, "b": 5.557, "c": 8.453, "beta": 109.46}, "sites": [["Fr", "2a", 0, 0, 0], ["Fr", "4i", 0.3213, 0, 0.1957], ["Fr", "4i", 0.3289, 0, 0.6648], ["Pa", "2c", 0, 0, 0.5], ["O", "2d", 0, 0.5, 0.5], ["O", "4i", 0.1095, 0, 0.7502], ["O", "4i", 0.1182, 0, 0.39]]}}, "repeats": [{"of": "relaxation and ground state", "report": ["VASP relaxed Fr₅PaO₅ again in r²SCAN+rVV10, from our DFT code's structure but with its own starting spins, with VASP's own PAW files and energies of the elements. Our DFT code's values are in brackets.", "It has space group C2/m, with a = 13.667 Å (13.644 Å), b = 5.448 Å (5.449 Å), c = 8.303 Å (8.295 Å), β = 109.91° (109.93°), and no atom shifted by more than 0.004 Å within the cell.", "Formation energy: −2.136 eV per atom (−2.136).", "Volume: 26.42 Å³ per atom (26.35).", "Gap: 1.41 eV (1.42)."], "run_times": {"this_calculation": ["The learned potential PET-OMat, finite-difference Hessian to precondition DFT's relaxation (11 atoms): 7 s on 4 vCPUs (AMD EPYC)."]}}], "notes_on_the_results": {"notes": ["DFT reaches this structure both by itself and after a learned potential has taken the relaxation's first steps. No distortion of lower symmetry was looked for, except any that an order of spins or orbitals brings, so the crystal may be unstable against one.", "Through its 6 O, Pa shares corners with 2 Pa (Pa–O–Pa 180°). That count leaves out Fr.", "The formation energy is relative to bcc Fr (a calculated form, as the solid has never been made), tetragonal Pa and O₂ molecules.", "The relaxed crystal is itself among the listed phases, one built by analogy with a form of Cs₅PaO₅.", "No moments survive from a start with parallel spins.", "The band gap is indirect, from the zone-boundary point k = (1, 0, 0) to Γ. The least direct gap lies at Γ. Here k is in the reciprocal axes of the conventional cell."]}, "run_times": {"relaxation_and_ground_state": ["The learned potential PET-MAD, first guess at the structure, which DFT may not use (11 atoms): 10 s on 4 vCPUs (Intel Xeon).", "Our DFT code, r²SCAN+rVV10 single point, 3 runs (11 atoms): from 38 s (30 k-points) to 90 s (36 k-points, spin-polarised) on 4 vCPUs, summing to 3.0 min.", "Our DFT code, r²SCAN+rVV10 single point (11 atoms, 144 k-points): 15 s on 16 vCPUs (AMD EPYC).", "Our DFT code, r²SCAN+rVV10 relaxation, 2 runs (11 atoms): 36 s (30 k-points, 5 steps) and 46 s (36 k-points, 10 steps) on 16 vCPUs (AMD EPYC).", "Our DFT code, r²SCAN+rVV10 single point with band energies (11 atoms, 36 k-points, bands at 86 k-points): 25 s on 16 vCPUs (Intel Xeon).", "Our DFT code, r²SCAN+rVV10 single point with band energies (11 atoms, 36 k-points, bands at 10 k-points): 41 s on 4 vCPUs (Intel Xeon).", "Our DFT code, r²SCAN+rVV10+SOC single point with band energies, 2 runs (11 atoms, 30 k-points): 64 s (bands at 11 k-points) and 3.0 min (with a search for the band edges over many further k-points) on 16 vCPUs.", "Together these used 1.9 vCPU-hours."]}}